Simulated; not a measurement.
{"what": "Decomposition of Al(acac)(CH3)2 in the gas", "formula": "AlC7H13O2", "abbreviations": {"acac": "acetylacetonate, C5H7O2"}, "about": "The first step by which one uncharged molecule falls into two, in the gas, which competes with atomic layer deposition. Routes of several steps, chains of radicals, reactions between molecules and those on surfaces weren't searched, and any of them can be far faster. The molecule is a precursor, a co-reactant or a possible by-product of a cycle that deposits a conductor, and may never have been made. Formulas show which atoms are joined, and no multiple bonds.", "method": {"program": "The DFT code, in Gaussian basis sets, with all electrons and scalar relativity (X2C), but for the values that are marked as in plane waves.", "search": "The learned potential OrbMol-v2 searched each species' shapes, conformers and spins. It also ranked the breaking of every bond outside a ring, and the usual eliminations, in which an atom or group moves through a ring of up to six to another that then leaves. It sought the saddles of up to six with low products. DFT followed the loss of each ligand from a metal, and what the potential found likeliest of the rest. Retro-ene steps, those that break two bonds of a ring, and most within one alkyl group weren't searched.", "structures": "The lowest few forms of each low spin, and the saddles, were relaxed in PBE0-D3(BJ), which also gave the harmonic vibrations. That used x2c-TZVPPall on C and H, and the energies' basis on other atoms.", "energies": "Single points on those structures, each with a search for lower electronic states, in x2c-TZVPPall (quadruple zeta from K on) with added diffuse functions, and with no counterpoise correction. Open shells are unrestricted, and so is a singlet where that lowers it. Each species has the spin that is lowest in ωB97M-V, which is the main method, and a saddle has the molecule's. ωB97M(2) is a double hybrid, which can fail badly for a partly filled d shell.", "CCSD(T)": "On restricted Hartree–Fock orbitals, in x2c-TZVPPall, plus MP2's change on going to x2c-QZVPPall with added diffuse functions. Hf to Hg instead have cc-pwCVTZ-PP and cc-pwCVQZ-PP, with core potentials. The valence is correlated, with any shells just under it. It isn't extrapolated to a complete basis.", "plane_waves": "Four functionals that are used on metals' surfaces are shown for comparison, and enter no rate. They are PAW single points on the same structures and spins, with 10 Å or more between periodic images, and cutoffs centred on 510 or 570 eV. RPBE has no dispersion, and optB88-vdW is close kin to rev-vdW-DF2, so their agreement shows little.", "thermal_terms": "An ideal gas of rigid rotors with unscaled harmonic vibrations, in one conformer. The entropy of modes under about 100 cm⁻¹ is damped by Grimme's formula. All the methods share these terms, and the spin–orbit shift.", "charges_and_bond_orders": "Intrinsic charges come from the DFT code's own form of intrinsic atomic orbitals, and bond orders are Wiberg–Mayer indices in similar orbitals.", "rates": "A channel with a saddle has transition-state theory's rate, with no tunnelling. One without is a rough ceiling, as no path was calculated: the equilibrium constant, times the rate at which its products would rejoin at every collision of hard spheres 5 Å across. That ceiling and kT/h cap every channel. A barrier to rejoining, a change of spin or the need to line up can make the real rate lower by powers of ten. Each is then slowed to 100 Pa of N2 by Lindemann and Hinshelwood's formula, with strong collisions and harmonic states. They're forward rates alone, and an error of 10 kJ/mol changes one 8-fold at 300 °C. The shared entropies' error can be tenfold too, and isn't in the spread."}, "check_against_measurements": "A check on 9 measured activation energies (of β-hydride elimination from alkyls of B, Al and Ga, and of the decay of SiH4, Si2H6 and GeH4) missed its marks, as only 5 gave a saddle in PBE0. With ωB97M-V added for such saddles, 9 of the same cases give one, and ωB97M-V is off by a mean of 10 kJ/mol (6.3%), and most on Si2H6, whose saddle lies under its products. Its changes between like molecules are 83% off, and too few are clear for a verdict. On 36 measured main-group bond enthalpies (nearly all to H, halogens or alkyls, and none of them to Ga or In), ωB97M-V is off by a mean of 10 kJ/mol (3.1%), and passes the marks that were set beforehand. Against 5 measured rates of silanes' and aluminium alkyls' eliminations at high pressure, the rates were off by a mean factor of 18.1 in ωB97M-V, 19.8 in PBE0-D3(BJ) and 86.0 in r²SCAN-D4. As free-energy barriers, in ωB97M-V, 8 differences between them of over 0.2 eV (0.68 on average) were 29% off, and 100% had the right sign. So ωB97M-V missed our pass mark (tenfold, with differences under 50% off and 85% right in sign). No transition metal's rate was checked, nor the slowing at low pressure.", "searched": {"starts_of_the_molecule": 28, "channels_ranked_by_the_learned_potential": 13, "saddles_sought": 4, "saddles_that_it_found": 4}, "channels": [{"reaction": "Al(acac)(CH3)2 → Al(CH3C(O)CHC(CH2)O)(CH3) + CH4", "how": "H moves from C to C through a ring of 6 atoms, and the bond between that C and Al breaks", "products_less_the_molecule": {"enthalpy_at_298_K_kJ_per_mol": {"ωB97M-V": 97.6, "PBE0-D3(BJ)": 104.3, "r²SCAN-D4": 104.7, "ωB97M(2)": 94.5, "CCSD(T)": 83.0}, "agreement": "They agree on its sign, and span 22 kJ/mol, or 22% of ωB97M-V's.", "the_same_in_plane_waves": {"rev-vdW-DF2": 90.5, "r²SCAN+rVV10": 105.0, "optB88-vdW": 91.8, "RPBE": 79.0}, "PBE0-D3(BJ)_entropy_at_298_K_and_1_bar_J_per_mol_K": 131}, "saddle": {"notes": "It's the lowest of 16 tries with the learned potential, refined in PBE0-D3(BJ). Only the potential's own saddle, which lies close by, was followed downhill to both sides.", "over_the_molecule": {"enthalpy_at_298_K_kJ_per_mol": {"ωB97M-V": 223.3, "PBE0-D3(BJ)": 211.1, "r²SCAN-D4": 206.2, "ωB97M(2)": 227.2, "CCSD(T)": 222.4}, "agreement": "They agree on its sign, and span 21 kJ/mol, or 9% of ωB97M-V's.", "the_same_in_plane_waves": {"rev-vdW-DF2": 198.2, "r²SCAN+rVV10": 204.3, "optB88-vdW": 205.2, "RPBE": 216.3}, "PBE0-D3(BJ)_entropy_at_298_K_and_1_bar_J_per_mol_K": -23}, "in_PBE0-D3(BJ)": {"imaginary_wavenumber_cm⁻¹": 1400, "breaking": [{"bond": "C–H", "length_Å": 1.481, "PBE0_order": 0.36}, {"bond": "Al–C", "length_Å": 2.136, "PBE0_order": 0.44}], "forming": [{"bond": "C–H", "length_Å": 1.448, "PBE0_order": 0.41}], "atoms_Å": "Al 0.000 0.000 0.000; C -1.005 0.403 -1.605; H -1.388 1.426 -1.603; H -0.396 0.283 -2.505; H -1.863 -0.267 -1.704; C 1.494 1.487 0.346; H 2.486 1.601 0.791; H 1.107 2.479 0.113; H 1.767 1.025 -0.627; C 0.620 0.979 3.092; H -0.076 1.805 3.192; H 1.445 0.927 3.791; H 1.090 1.183 1.703; C 0.180 -0.182 2.471; O -0.792 -0.056 1.597; C 0.972 -1.389 2.433; H 1.478 -1.718 3.330; C 1.242 -2.015 1.250; C 2.069 -3.253 1.187; H 1.485 -4.044 0.709; H 2.383 -3.586 2.174; H 2.946 -3.082 0.560; O 0.850 -1.570 0.073"}}, "forward_rate_at_300_°C": {"log10_per_s_in_100_Pa_of_N2": {"ωB97M-V": -8.2, "PBE0-D3(BJ)": -7.1, "r²SCAN-D4": -6.7, "ωB97M(2)": -8.6, "CCSD(T)": -8.1}, "in_ωB97M-V": {"at_high_pressure": {"log10_per_s": -8.2, "Arrhenius_energy_kJ_per_mol": 232, "log10_of_the_prefactor_per_s": 12.9}, "log10_of_the_share_of_10_Pa_of_this_reactant_that_this_step_alone_would_split_at_equilibrium": 0.0}}}, {"reaction": "Al(acac)(CH3)2 → Al(acac)(CH3) + CH3", "how": "a ligand leaves the metal", "products_less_the_molecule": {"enthalpy_at_298_K_kJ_per_mol": {"ωB97M-V": 333.4, "PBE0-D3(BJ)": 320.4, "r²SCAN-D4": 307.9, "ωB97M(2)": 336.6, "CCSD(T)": 321.5}, "agreement": "They agree on its sign, and span 29 kJ/mol, or 9% of ωB97M-V's.", "the_same_in_plane_waves": {"rev-vdW-DF2": 320.6, "r²SCAN+rVV10": 307.6, "optB88-vdW": 318.2, "RPBE": 299.0}, "PBE0-D3(BJ)_entropy_at_298_K_and_1_bar_J_per_mol_K": 156}, "ceiling_on_the_forward_rate_at_300_°C": {"log10_per_s_in_100_Pa_of_N2": {"ωB97M-V": -12.0, "PBE0-D3(BJ)": -10.8, "r²SCAN-D4": -9.7, "ωB97M(2)": -12.3, "CCSD(T)": -10.9}, "in_ωB97M-V": {"at_high_pressure": {"log10_per_s": -12.0, "Arrhenius_energy_kJ_per_mol": 335, "log10_of_the_prefactor_per_s": 18.5}, "log10_of_the_share_of_10_Pa_of_this_reactant_that_this_step_alone_would_split_at_equilibrium": -9.0}}}, {"reaction": "Al(acac)(CH3)2 → Al(CH3)2 + acac", "how": "a ligand leaves the metal", "products_less_the_molecule": {"enthalpy_at_298_K_kJ_per_mol": {"ωB97M-V": 582.3, "PBE0-D3(BJ)": 557.8, "r²SCAN-D4": 562.4, "ωB97M(2)": 577.9, "CCSD(T)": 575.3}, "agreement": "They agree on its sign, and span 24 kJ/mol, or 4% of ωB97M-V's.", "the_same_in_plane_waves": {"rev-vdW-DF2": 550.0, "r²SCAN+rVV10": 566.3, "optB88-vdW": 553.2, "RPBE": 495.4}, "PBE0-D3(BJ)_entropy_at_298_K_and_1_bar_J_per_mol_K": 213}, "ceiling_on_the_forward_rate_at_300_°C": {"log10_per_s_in_100_Pa_of_N2": {"ωB97M-V": -32.1, "PBE0-D3(BJ)": -29.9, "r²SCAN-D4": -30.3, "ωB97M(2)": -31.7, "CCSD(T)": -31.5}, "in_ωB97M-V": {"at_high_pressure": {"log10_per_s": -32.1, "Arrhenius_energy_kJ_per_mol": 580, "log10_of_the_prefactor_per_s": 20.7}, "log10_of_the_share_of_10_Pa_of_this_reactant_that_this_step_alone_would_split_at_equilibrium": -18.9}}}], "these_channels_together": {"conditions": "10 Pa of the vapour in 100 Pa of N2. In ωB97M-V at 300 °C the fastest is Al(acac)(CH3)2 → Al(CH3C(O)CHC(CH2)O)(CH3) + CH4, which has the rate of its saddle. It's for single molecules, with no oligomer counted.", "fastest_of_them_at_300_°C": "the same in every method", "log10_of_the_forward_rate_per_s": {"100 °C": {"ωB97M-V": -19.5, "PBE0-D3(BJ)": -17.7, "r²SCAN-D4": -17.1, "ωB97M(2)": -20.0, "CCSD(T)": -19.3}, "200 °C": {"ωB97M-V": -12.7, "PBE0-D3(BJ)": -11.3, "r²SCAN-D4": -10.8, "ωB97M(2)": -13.1, "CCSD(T)": -12.6}, "300 °C": {"ωB97M-V": -8.2, "PBE0-D3(BJ)": -7.1, "r²SCAN-D4": -6.7, "ωB97M(2)": -8.6, "CCSD(T)": -8.1}, "400 °C": {"ωB97M-V": -5.1, "PBE0-D3(BJ)": -4.1, "r²SCAN-D4": -3.7, "ωB97M(2)": -5.4, "CCSD(T)": -5.0}}, "spread_across_methods_in_powers_of_ten": {"100 °C": 2.9, "200 °C": 2.3, "300 °C": 1.9, "400 °C": 1.6}, "°C_at_which_the_forward_rate_reaches_0.01_per_s": {"ωB97M-V": 535, "PBE0-D3(BJ)": 495, "r²SCAN-D4": 475, "ωB97M(2)": 545, "CCSD(T)": 525}, "°C_at_which_Al(acac)(CH3)2 → Al(CH3C(O)CHC(CH2)O)(CH3) + CH4_alone_would_split_1%_of_10_Pa_of_its_reactant_at_equilibrium": {"ωB97M-V": 70, "PBE0-D3(BJ)": 90, "r²SCAN-D4": 95, "ωB97M(2)": 60, "CCSD(T)": "under 25"}}, "species": [{"species": "Al(acac)(CH3)2", "spin_in_ωB97M-V": "singlet", "in_PBE0-D3(BJ)": {"ligands": [{"ligand": "CH3", "count": 2, "distances_Å": {"Al–C": [1.955]}, "summed_bond_order": 0.78, "intrinsic_charge_e": -0.43}, {"ligand": "acac", "count": 1, "distances_Å": {"Al–O": [1.846, 1.846]}, "summed_bond_order": 0.96, "intrinsic_charge_e": -0.39}], "centre's_charge_e": {"intrinsic": 1.25, "Bader": 2.42}, "dipole_moment_D": 4.59, "highest_filled_level_eV": -6.67, "orbital_gap_eV": 4.79, "zero_point_energy_kJ_per_mol": 485.5, "entropy_at_298_K_J_per_mol_K": 472, "atoms_Å": "Al 0.000 0.000 0.000; C -1.628 -0.135 -1.074; H -2.114 0.839 -1.195; H -1.419 -0.508 -2.081; H -2.365 -0.809 -0.627; C 1.505 1.131 -0.527; H 2.332 1.084 0.189; H 1.212 2.183 -0.609; H 1.907 0.840 -1.502; C -0.780 0.174 4.062; H -0.647 -0.521 4.887; H -0.224 1.092 4.262; H -1.833 0.450 3.981; C -0.325 -0.392 2.758; O -0.458 0.370 1.750; C 0.205 -1.682 2.698; H 0.275 -2.252 3.612; C 0.651 -2.270 1.513; C 1.208 -3.655 1.524; H 0.623 -4.278 0.844; H 1.207 -4.097 2.517; H 2.227 -3.630 1.134; O 0.620 -1.697 0.379"}}, {"species": "Al(acac)(CH3)", "spin_in_ωB97M-V": "doublet", "in_PBE0-D3(BJ)": {"ligands": [{"ligand": "CH3", "count": 1, "distances_Å": {"Al–C": [1.924]}, "summed_bond_order": 0.87, "intrinsic_charge_e": -0.35}, {"ligand": "acac", "count": 1, "distances_Å": {"Al–O": [1.708, 1.708]}, "summed_bond_order": 1.44, "intrinsic_charge_e": -1.08}], "centre's_charge_e": {"intrinsic": 1.42, "Bader": 2.42}, "atoms_Å": "Al 0.000 0.000 0.000; C 0.287 1.659 -0.932; H -0.275 1.690 -1.867; H 1.344 1.810 -1.157; H -0.040 2.506 -0.323; C 1.766 -2.382 2.680; H 1.460 -3.322 3.136; H 2.726 -2.536 2.175; H 1.944 -1.651 3.476; C 0.741 -1.890 1.728; O 1.074 -0.710 1.122; C -0.451 -2.544 1.459; H -0.617 -3.472 1.993; C -1.458 -2.154 0.588; C -2.707 -2.918 0.361; H -2.808 -3.199 -0.693; H -3.587 -2.315 0.610; H -2.728 -3.826 0.964; O -1.374 -1.003 -0.147"}}, {"species": "CH3", "spin_in_ωB97M-V": "doublet", "in_PBE0-D3(BJ)": {"bond_lengths_Å": {"C–H": [1.08]}, "atoms_Å": "C 0.000 0.000 0.000; H 0.208 0.568 0.894; H -0.318 -1.029 0.076; H 0.110 0.460 -0.970"}}, {"species": "Al(CH3)2", "spin_in_ωB97M-V": "doublet", "in_PBE0-D3(BJ)": {"ligands": [{"ligand": "CH3", "count": 2, "distances_Å": {"Al–C": [1.969]}, "summed_bond_order": 0.87, "intrinsic_charge_e": -0.38}], "centre's_charge_e": {"intrinsic": 0.76, "Bader": 1.49}, "atoms_Å": "Al 0.000 0.000 0.000; C 1.022 0.867 -1.443; H 1.653 1.657 -1.020; H 1.660 0.190 -2.011; H 0.329 1.350 -2.141; C -1.183 1.140 1.086; H -1.712 0.611 1.879; H -0.596 1.945 1.544; H -1.927 1.615 0.437"}}, {"species": "acac", "spin_in_ωB97M-V": "doublet", "in_PBE0-D3(BJ)": {"bond_lengths_Å": {"C–H": [1.08, 1.09], "C–C": [1.46, 1.5], "C–O": [1.22]}, "atoms_Å": "C 0.000 0.000 0.000; H -0.935 0.480 0.280; H 0.037 -1.022 0.381; H 0.848 0.515 0.453; C 0.118 0.008 -1.492; O -0.749 0.499 -2.202; C 1.276 -0.571 -2.166; H 1.235 -0.497 -3.248; C 2.431 -1.211 -1.556; C 3.485 -1.723 -2.500; H 3.055 -2.457 -3.186; H 4.295 -2.178 -1.937; H 3.875 -0.906 -3.112; O 2.542 -1.328 -0.346"}}, {"species": "Al(CH3C(O)CHC(CH2)O)(CH3)", "spin_in_ωB97M-V": "singlet", "in_PBE0-D3(BJ)": {"ligands": [{"ligand": "CH3C(O)CHC(CH2)O", "count": 1, "distances_Å": {"Al–O": [1.698, 1.715]}, "summed_bond_order": 1.43, "intrinsic_charge_e": -1.08}, {"ligand": "CH3", "count": 1, "distances_Å": {"Al–C": [1.923]}, "summed_bond_order": 0.88, "intrinsic_charge_e": -0.34}], "centre's_charge_e": {"intrinsic": 1.43, "Bader": 2.42}, "atoms_Å": "Al 0.000 0.000 0.000; C 1.797 3.487 -0.093; H 1.876 4.353 -0.733; H 2.343 3.472 0.839; C 1.034 2.449 -0.453; O 0.945 1.362 0.367; C 0.280 2.427 -1.701; H 0.379 3.309 -2.319; C -0.516 1.446 -2.165; C -1.242 1.532 -3.461; H -0.944 0.705 -4.112; H -2.318 1.433 -3.294; H -1.045 2.474 -3.969; O -0.750 0.275 -1.517; C -0.212 -1.575 1.082; H -0.713 -1.335 2.023; H -0.805 -2.334 0.567; H 0.757 -2.011 1.335"}}, {"species": "CH4", "spin_in_ωB97M-V": "singlet", "in_PBE0-D3(BJ)": {"bond_lengths_Å": {"C–H": [1.09]}, "atoms_Å": "C 0.000 0.000 0.000; H 0.445 -0.873 -0.475; H -1.022 0.125 -0.354; H -0.004 -0.137 1.080; H 0.582 0.885 -0.251"}}], "relaxed_again_in_plane_waves": {"method": "From the same search, relaxed in rev-vdW-DF2 with the spin held, and with vibrations by finite differences. Its entropy is harmonic, at 1 bar, with softer modes raised to 50 cm⁻¹.", "species": [{"species": "Al(acac)(CH3)2", "in_rev-vdW-DF2": {"spin": "singlet", "entropy_at_298_K_J_per_mol_K": 493, "wavenumbers_cm⁻¹_(imaginary_as_negative)": "31 72 80 82 87 93 136 145 152 177 234 257 313 338 407 468 546 577 581 584 596 648 666 673 696 714 775 937 937 1004 1006 1019 1021 1182 1190 1191 1278 1346 1349 1396 1402 1406 1410 1412 1419 1420 1431 1448 1527 1566 2922 2924 2956 2956 2991 2992 2992 2993 3012 3012 3057 3058 3121"}}]}, "run_times": ["search over shapes, conformers and spins, with the learned potential OrbMol-v2, 7 runs (4 to 23 atoms): 14 to 102 s each on 4 vCPUs (AMD EPYC, Intel Xeon).", "rev-vdW-DF2 relaxations and vibrations in plane waves, in the DFT code (23 atoms): 1,742 s on 8 vCPUs (AMD EPYC).", "single points in four functionals in plane waves, in the DFT code, in which at least one calculation stopped for want of memory, 4 runs (18 to 23 atoms): 67 to 112 s each on 8 vCPUs (AMD EPYC).", "single points in four functionals in plane waves, in the DFT code, 4 runs (18 to 23 atoms): 68 to 123 s each on 16 vCPUs (AMD EPYC).", "PBE0-D3(BJ) relaxations and vibrations, in the DFT code, 3 runs (18 to 23 atoms): 128 to 149 s each on 8 vCPUs (AMD EPYC).", "single points in four functionals, with PBE0's charges and bond orders, in the DFT code, 4 runs (18 to 23 atoms): 80 to 168 s each on 8 vCPUs (AMD EPYC).", "survey of the ways to fall apart, with the learned potential OrbMol-v2 (23 atoms): 146 s on 4 vCPUs (AMD EPYC).", "CCSD(T) in a triple-zeta basis, and MP2 in a quadruple-zeta one, in the DFT code, 3 runs (19 to 23 atoms): 337 to 1,111 s each on 32 vCPUs (AMD EPYC).", "CCSD(T) in a triple-zeta basis, and MP2 in a quadruple-zeta one, in the DFT code, in which at least one calculation stopped for want of memory (19 atoms): 281 s on 16 vCPUs (AMD EPYC).", "single points in four functionals in plane waves, in the DFT code, 5 runs (4 to 19 atoms): 61 to 510 s each on 8 vCPUs (AMD EPYC).", "PBE0-D3(BJ) relaxations and vibrations, in the DFT code, 4 runs (4 to 14 atoms): 8 to 74 s each on 4 vCPUs (AMD EPYC).", "single points in four functionals, with PBE0's charges and bond orders, in the DFT code, 4 runs (4 to 14 atoms): 8 to 64 s each on 4 vCPUs (AMD EPYC).", "CCSD(T) in a triple-zeta basis, and MP2 in a quadruple-zeta one, in the DFT code, 2 runs (4 to 5 atoms): 4 to 5 s each on 4 vCPUs (AMD EPYC).", "CCSD(T) in a triple-zeta basis, and MP2 in a quadruple-zeta one, in the DFT code (9 atoms): 23 s on 8 vCPUs (AMD EPYC).", "CCSD(T) in a triple-zeta basis, and MP2 in a quadruple-zeta one, in the DFT code, 2 runs (14 to 18 atoms): 323 to 371 s each on 16 vCPUs (AMD EPYC).", "search for a saddle point, with the learned potential OrbMol-v2, 4 runs (23 atoms): 288 to 963 s each on 4 vCPUs (AMD EPYC).", "PBE0-D3(BJ) saddle search and vibrations, in the DFT code (23 atoms): 148 s on 8 vCPUs (AMD EPYC)."]}